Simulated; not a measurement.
{"formula": "GdB12", "space_group": "Fm-3m", "property": "plasma frequency and Fermi velocity", "method": {"name": "r²SCAN", "program": "The DFT code and BoltzTraP2 26.3.1", "known_error": "In our tests on 28 metals, its plasma frequencies missed the measured ones by 13% in the median and were mostly too high, most of all in the magnets Fe and FeSn, at 1.7 and 2.6 times the measured."}, "notes": ["BoltzTraP2 interpolated the bands from 290 irreducible k-points. The sums over the Fermi surface are at 300 K, without spin–orbit coupling, averaged over magnetic domains. The plasma frequency is Drude's, unscreened. All electrons are taken to have one mean free path λ, which isn't calculated. Correlations that make electrons heavier are left out.", "These are the figures of the magnetic order that is given, and can change much with that order.", "The remaining notes are on the crystal's structure and ground state.", "r²SCAN can choose the wrong magnetic order in a metal."], "structure": {"cell": {"a": 7.509}, "sites": [["Gd", "4a", 0, 0, 0], ["B", "48i", 0.5, 0.1688, 0.1688]], "relaxed_in": "r²SCAN", "starting_structure": "a calculated one from the Materials Project"}, "values": {"plasma_frequency_eV": 4.45, "rms_fermi_velocity_1e5_m_per_s": 8.63, "resistivity_times_mean_free_path_1e-16_ohm_m2": 22.8}, "ground_state": {"method": "r²SCAN", "program": "dft", "energy_above_hull_meV_per_atom": 14, "magnetic_order": "antiferromagnetic"}, "notes_on_the_results": {"notes": ["On their own k-mesh, these sums have 0.083 states per eV and atom at the Fermi level."]}, "run_times": {"this_property": ["r²SCAN single point with band energies, 5 runs (26 atoms, 500 k-points, spin-polarised): from 16 s (bands at 48 k-points) to 38 s (bands at 320 k-points) on 16 vCPUs (AMD EPYC), summing to 2.2 min.", "BoltzTraP2, band interpolation and Boltzmann transport, 3 runs (26 atoms): from 10 s (8 bands, 48 irreducible k-points) to 13 s (6 bands, 290 irreducible k-points) on 4 vCPUs (AMD EPYC), summing to 34 s.", "Together these used 38 vCPU-minutes."]}}